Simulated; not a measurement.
{"formula": "LiEuAsS3", "space_group": "P2_1/c", "property": "magnetic moments under pressure", "method": {"name": "r²SCAN, from cells of slightly less and more volume with the shape and atoms relaxed, at 0 K", "program": "dft", "known_error": "In our tests of r²SCAN on three strongly magnetic metals, the net moment's fall with pressure was within 12% of the measured one in two of them, but three times too small in YFe₂, and in 29 crystals whose d ln m/d ln V was 1 or more, another meta-GGA found no magnetic order in half, and typically differed by a factor of two in the rest."}, "notes": ["The remaining notes are on the crystal's structure and ground state.", "r²SCAN can make the volume of a compound of divalent Eu 5% too small.", "r²SCAN can choose the wrong magnetic order in a metal."], "caution": "The crystal's structure or ground state is in some doubt; see the notes after the results.", "structure": {"cell": {"a": 5.705, "b": 13.14, "c": 7.166, "beta": 104.78}, "sites": [["Li", "4e", 0.2113, 0.2069, 0.4304], ["Eu", "4e", 0.1718, 0.5803, 0.7657], ["As", "4e", 0.3766, 0.5966, 0.3346], ["S", "4e", 0.2149, 0.1275, 0.116], ["S", "4e", 0.2428, 0.7148, 0.106], ["S", "4e", 0.3019, 0.045, 0.6433]], "relaxed_in": "r²SCAN", "starting_structure": "a measured one from the Crystallography Open Database"}, "values": {"log_moment_slope_with_log_volume": 0.03, "hydrostatic_bulk_modulus_GPa": 36.3}, "ground_state": {"method": "r²SCAN", "program": "dft", "energy_above_hull_meV_per_atom": 25, "magnetic_order": "ferromagnetic", "kind_of_order_is_decided_in_this_method": false}, "notes_on_the_results": {"notes": ["With 2% less and more volume (steps of 0.02 in ln V), and the shape and atoms relaxed, in the same magnetic order, the pressure changes by +0.76 and −0.69 GPa, which is a bulk modulus of 36.3 GPa. Each 1% of volume changes a by 0.38%, b by 0.25% and c by 0.45%, and the angles too.", "The integral of the spin density's size, which is 1.19 μB per atom, changes by −0.06% when squeezed and by +0.06% when stretched, so d ln m/d ln V is 0.03. The net moment changes by −0.002 and +0.002 μB per formula unit.", "The remaining notes are on the crystal's structure and ground state.", "The magnetic order is undecided, since the lowest states are too close to rank with confidence.", "r²SCAN puts europium's filled 4f states too high, which often closes a gap, and then makes its magnetic order unreliable. In that functional the crystal's electrons nearly fill whole bands, so the real one may well be a semiconductor."]}, "run_times": {"this_property": ["r²SCAN relaxation in a fixed cell, 9 runs (24 atoms, 180 k-points, spin-polarised): from 2.0 min (3 steps) to 4.4 min (5 steps) on 16 vCPUs, summing to 28 min."]}}